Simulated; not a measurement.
{"formula": "La4FeSb2Se10", "space_group": "Pbcm", "property": "electric field gradients and quadrupole couplings", "method": {"name": "r²SCAN+rVV10", "program": "dft", "known_error": "In our tests on 74 crystals, none a known magnet or with a U, 83 quadrupole couplings lay typically 10% from the measured ones, but small ones can be far off, and in four salts with nearly degenerate d orbitals Fe's Mössbauer splittings were mostly 1.6 to 3 times too large."}, "notes": ["The gradients are for atoms at rest. Vzz is the tensor's principal value of largest size. A coupling is the size of eQVzz/h, for the isotope's tabulated quadrupole moment Q (Stone, IAEA, INDC(NDS)-0833, 2021). A site's number counts its element's sites in the structure's order.", "Spin–orbit coupling is left out, which can move the gradients at and beside Sb. In our tests it moved some heavy elements' by next to nothing, and Bi's in Bi₂Se₃ by over half.", "The gradients are those of the magnetic state, whose order, uneven filling of the orbitals or slight distortion can give a site a gradient or an asymmetry that the structure's symmetry forbids. Where it makes a site's atoms differ, the largest is given. An NQR line leaves out the hyperfine field of that order, which would split it.", "The remaining notes are on the crystal's structure and ground state.", "Without a U, the gap in r²SCAN+rVV10 of a compound with moments on an open d shell can be several times too narrow.", "r²SCAN+rVV10 can choose the wrong magnetic order, or give one to a crystal that really has none."], "caution": "The crystal's structure or ground state is in some doubt; see the notes after the results.", "values": {"sites": {"La1": {"Vzz_1e21_V_per_m2": 4.31, "asymmetry": 0.6, "isotope": "139La", "quadrupole_coupling_size_MHz": 21.5, "highest_NQR_line_MHz": 4.43}, "La2": {"Vzz_1e21_V_per_m2": 4.72, "asymmetry": 0.43, "isotope": "139La", "quadrupole_coupling_size_MHz": 23.5, "highest_NQR_line_MHz": 4.94}, "La3": {"Vzz_1e21_V_per_m2": 4.52, "asymmetry": 0.5, "isotope": "139La", "quadrupole_coupling_size_MHz": 22.5, "highest_NQR_line_MHz": 4.7}, "La4": {"Vzz_1e21_V_per_m2": 3.84, "asymmetry": 0.28, "isotope": "139La", "quadrupole_coupling_size_MHz": 19.1, "highest_NQR_line_MHz": 4.07}, "Fe": {"Vzz_1e21_V_per_m2": 13.8, "asymmetry": 0.75}, "Sb1": {"Vzz_1e21_V_per_m2": -22.2, "asymmetry": 0.64, "Vzz_axis": "at 53° to its shortest bond (to Se)", "isotope": "121Sb", "quadrupole_coupling_size_MHz": 291, "highest_NQR_line_MHz": 81.8}, "Sb2": {"Vzz_1e21_V_per_m2": -22.0, "asymmetry": 0.49, "Vzz_axis": "at 52° to its shortest bond (to Se)", "isotope": "121Sb", "quadrupole_coupling_size_MHz": 288, "highest_NQR_line_MHz": 82.9}, "Se1": {"Vzz_1e21_V_per_m2": -17.9, "asymmetry": 0.3}, "Se2": {"Vzz_1e21_V_per_m2": 18.7, "asymmetry": 0.14}, "Se3": {"Vzz_1e21_V_per_m2": 28.6, "asymmetry": 0.09}, "Se4": {"Vzz_1e21_V_per_m2": 27.4, "asymmetry": 0.04}, "Se5": {"Vzz_1e21_V_per_m2": -3.26, "asymmetry": 0.77}, "Se6": {"Vzz_1e21_V_per_m2": -3.38, "asymmetry": 0.35}}}, "structure": {"cell": {"a": 15.621, "b": 7.931, "c": 13.853}, "sites": [["La", "4c", 0.1245, 0.25, 0], ["La", "4c", 0.6253, 0.25, 0], ["La", "4d", 0.1891, 0.6245, 0.25], ["La", "4d", 0.4348, 0.3699, 0.25], ["Fe", "4c", 0.3777, 0.25, 0], ["Sb", "4d", 0.0343, 0.9519, 0.25], ["Sb", "4d", 0.2841, 0.048, 0.25], ["Se", "4d", 0.1258, 0.2404, 0.25], ["Se", "4d", 0.3745, 0.7575, 0.25], ["Se", "8e", 0.045, 0.5806, 0.1016], ["Se", "8e", 0.2065, 0.5874, 0.602], ["Se", "8e", 0.2895, 0.077, 0.6023], ["Se", "8e", 0.4642, 0.0814, 0.1055]], "relaxed_in": "r²SCAN+rVV10", "starting_structure": "a measured one from the Crystallography Open Database"}, "ground_state": {"method": "r²SCAN+rVV10", "program": "dft", "energy_above_hull_meV_per_atom": 5, "magnetic_order": "antiferromagnetic"}, "notes_on_the_results": {"notes": ["By Löwdin's projections, Sb1's p orbital along the axis of Vzz holds 0.99 electrons, and the two across it 0.78 each on average; Sb2's p orbital along the axis of Vzz holds 0.99 electrons, and the two across it 0.78 each on average. These counts move charge from anions to cations, so they compare only between sites with like neighbours, and to about 0.03 electron. In our tests such counts followed large changes of a gradient, but not always those of about 10%.", "The remaining notes are on the crystal's structure and ground state.", "The ground state's band edges weren't searched for again with spin–orbit coupling, so its gap with that may be too wide."]}, "run_times": {"this_property": ["r²SCAN+rVV10 single point with electric field gradients (68 atoms, 24 k-points, spin-polarised): 28 min on 16 vCPUs (AMD EPYC).", "r²SCAN+rVV10 single point (68 atoms, 24 k-points, spin-polarised): 29 min on 16 vCPUs (AMD EPYC).", "Together these used 15 vCPU-hours."]}}